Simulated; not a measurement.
{"formula": "Mg2Mo3O8", "space_group": "P6_3mc", "property": "Seebeck coefficient against doping and temperature", "of": {"carriers": "holes"}, "method": {"name": "Boltzmann equation at a constant relaxation time, on HSE06's bands with spin–orbit coupling, as our own script fitted them to its levels and r²SCAN's", "program": "The DFT code and BoltzTraP2 26.3.1", "known_error": "In our only tests with gaps over 1 eV in r²SCAN, on three oxides and TiCoSb, whose gaps reach 2.2 eV, it fell short of all 14 measured coefficients, typically by a third."}, "notes": ["BoltzTraP2 interpolated the bands from 63 k-points that symmetry leaves distinct, and misses further points near the edges by about 1 meV.", "Each mass is that of one parabolic band with as many holes and the same conductivity or Seebeck coefficient.", "The values without an axis are for grains of all orientations side by side.", "While one sign of carrier conducts, the coefficient depends on how the relaxation time changes with energy, and not on its length. The second set of values has scattering in proportion to the density of states, which in doped crystals missed measurements by more, nearly always falling short, and sometimes had the wrong sign.", "Doping only moves the Fermi level in the static crystal's bands, which is crude at 10²¹ per cm³. Phonon drag and polarons are left out, and whether the crystal can be so doped or so heated isn't calculated.", "The remaining notes are on the crystal's structure and ground state.", "A real form can lie above another if it is made at high pressure or temperature. DFT can also misrank two forms, as r²SCAN puts rutile above anatase, and hcp Co above bcc.", "A U works against bonds between atoms of Mo or W, and favours moments in their place. There are such bonds in this crystal, whose energy above the hull may therefore be much too high, unless the competing phases have them too.", "In our tests on oxides, the gap in r²SCAN with a U missed measured ones by 0.5 eV on average, and was about as often too wide as too narrow."], "caution": "Some of these results are doubtful; see the notes after them.", "values": {"net_doping_per_cm3": [1e+18, 1e+19, 1e+20, 1e+21], "seebeck_coefficient_microvolt_per_K": {"300 K": [815, 616, 418, 221], "600 K": [860, 662, 464, 264], "900 K": [882, 684, 486, 286]}, "seebeck_coefficient_with_scattering_by_density_of_states_microvolt_per_K": {"300 K": [810, 612, 414, 224], "600 K": [900, 701, 503, 307], "900 K": [927, 730, 532, 333]}, "seebeck_coefficient_by_axis_microvolt_per_K": {"a": {"300 K": [827, 628, 430, 232], "600 K": [869, 671, 472, 273], "900 K": [888, 691, 492, 292]}, "c": {"300 K": [763, 565, 366, 163], "600 K": [792, 594, 395, 192], "900 K": [811, 613, 414, 212]}}, "conductivity_over_relaxation_time_1e18_per_ohm_m_s": {"300 K": [0.004, 0.04, 0.4, 3.9], "600 K": [0.0034, 0.034, 0.34, 3.3], "900 K": [0.0031, 0.031, 0.31, 3.0]}, "conductivity_over_relaxation_time_by_axis_1e18_per_ohm_m_s": {"a": {"300 K": [0.0049, 0.049, 0.49, 4.9], "600 K": [0.0045, 0.045, 0.45, 4.4], "900 K": [0.0042, 0.042, 0.42, 4.2]}, "c": {"300 K": [0.0023, 0.023, 0.22, 2.0], "600 K": [0.0012, 0.012, 0.12, 1.0], "900 K": [0.00076, 0.0076, 0.076, 0.69]}}, "undoped_seebeck_coefficient_microvolt_per_K": {"900 K": -262}, "undoped_seebeck_coefficient_with_scattering_by_density_of_states_microvolt_per_K": {"900 K": -582}, "undoped_seebeck_coefficient_by_axis_microvolt_per_K": {"a": {"900 K": -270}, "c": {"900 K": -153}}, "undoped_conductivity_over_relaxation_time_1e18_per_ohm_m_s": {"900 K": 0.00014}, "undoped_conductivity_over_relaxation_time_by_axis_1e18_per_ohm_m_s": {"a": {"900 K": 0.0002}, "c": {"900 K": 3.2e-05}}, "undoped_carriers_of_each_sign_per_cm3": {"900 K": 1.8e+16}, "fermi_level_below_the_valence_band_top_eV": {"300 K": [-0.19, -0.13, -0.07, -0.01], "600 K": [-0.43, -0.31, -0.19, -0.06], "900 K": [-0.67, -0.49, -0.31, -0.12]}, "conductivity_mass_in_electron_masses": {"300 K": [7.0, 7.0, 7.0, 7.2], "600 K": [8.3, 8.3, 8.3, 8.5], "900 K": [9.2, 9.2, 9.2, 9.4]}, "seebeck_mass_in_electron_masses": {"300 K": [12, 12, 12, 11], "600 K": [8.6, 8.6, 8.5, 8.2], "900 K": [6.8, 6.8, 6.8, 6.5]}, "highest_power_factor_over_relaxation_time_1e10_W_per_m_K2_s": {"300 K": 19, "600 K": 23, "900 K": 25}, "doping_at_that_power_factor_per_cm3": {"300 K": 1e+21, "600 K": 1e+21, "900 K": 1e+21}, "seebeck_coefficient_at_that_power_factor_microvolt_per_K": {"300 K": 221, "600 K": 264, "900 K": 286}, "gap_of_these_bands_eV": 1.89}, "structure": {"cell": {"a": 5.762, "c": 10.334}, "sites": [["Mg", "2b", "1/3", "2/3", 0], ["Mg", "2b", "1/3", "2/3", 0.393], ["Mo", "6c", 0.1824, 0.8176, 0.6791], ["O", "2a", 0, 0, 0.0829], ["O", "2b", "1/3", "2/3", 0.8172], ["O", "6c", 0.1691, 0.8309, 0.2714], ["O", "6c", 0.4833, 0.5167, 0.5482]], "relaxed_in": "r²SCAN+U (U = 2.7 eV on Mo)", "starting_structure": "a calculated one from the Materials Project"}, "ground_state": {"method": "r²SCAN+U", "program": "dft", "energy_above_hull_meV_per_atom": 126, "magnetic_order": "none"}, "notes_on_the_results": {"notes": ["The holes are so heavy that they may hop rather than move in bands, which the calculation assumes.", "The bands are r²SCAN's, corrected by a fit to HSE06's own levels at 36 k-points. Near the edges the fit misses a point that is left out of it by about 3 meV, on average.", "The bands have a gap of 1.89 eV, against a gap of 1.04 eV in r²SCAN with spin–orbit coupling.", "Within 0.3 eV of their top, the valence bands have maxima at a point near k = (0.25, 0, 0) (one valley), at L (one valley, 0.04 eV lower), at Γ (one valley, 0.10 eV lower), at A (one valley, 0.11 eV lower) and further off at other points. Here k is in the reciprocal axes of the conventional cell. Valleys with a barrier of under 15 meV between them count as one.", "The undoped values hang on the gap, and the coefficient above all on the assumption that electrons and holes have the same relaxation time. At 900 K they hold only for a perfect crystal, since a real one's defects can outnumber so few carriers. At 900 K the coefficient can be tens of μV/K off, since the sums count no state over 18 kT from the Fermi level. At 300 and 600 K the gap is too wide for the sums to give them.", "The highest power factor is sought among the dopings of 10¹⁷ to 10²¹ per cm³ that give the coefficient the carriers' own sign, and leave the Fermi level within 0.5 eV of the gap. At 300, 600 and 900 K it is still rising at one of those limits.", "The remaining notes are on the crystal's structure and ground state.", "Another structure of this formula, one from our own calculations in space group P6_3mc too but with its atoms arranged differently, lies 58 meV per atom below the crystal."]}, "run_times": {"this_property": ["r²SCAN single point, 2 runs (26 atoms): 12 s (48 k-points) and 24 s (196 k-points) on 4 vCPUs (AMD EPYC).", "r²SCAN single point with band energies, 2 runs (26 atoms, 48 k-points): 8 s (bands at 26 k-points) and 17 s (bands at 41 k-points) on 16 vCPUs (AMD EPYC).", "r²SCAN+SOC single point with band energies, 4 runs (26 atoms, 48 k-points): from 17 s (bands at 6 k-points) to 79 s (bands at 71 k-points) on 16 vCPUs (AMD EPYC), summing to 2.6 min.", "Gaussian-process model of a hybrid's correction to the bands, 3 runs: 1 to 2 s each on 4 vCPUs (Intel Xeon), summing to 5 s.", "HSE06+SOC single point with band energies, 5 runs (26 atoms, 18 k-points, bands at 6 k-points, light settings): 2.0 to 2.7 min each on 32 vCPUs (AMD EPYC), summing to 12 min.", "BoltzTraP2, band interpolation and Boltzmann transport (26 atoms, 24 bands, 63 irreducible k-points): 6 s on 4 vCPUs (Intel Xeon).", "BoltzTraP2, band interpolation and search for valleys (26 atoms, 24 bands, 63 irreducible k-points): 3 s on 4 vCPUs (Intel Xeon).", "Together these used 7.1 vCPU-hours."]}}